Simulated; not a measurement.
{"formula": "Tl2AgBr2Cl2", "space_group": "Pmm2", "property": "orbital make-up of the electronic states", "method": {"name": "r²SCAN+rVV10, with Löwdin's projections of the states", "program": "our DFT code", "known_error": "In our tests on 61 crystals, our DFT code and VASP agreed within 0.05 eV on a centre and 1 point on a share nine times in ten, but another choice of orbitals often changes a share by 10 to 60% of itself, and typically moves a centre by 0.1 eV, or by 0.3 for an early metal's d and 0.7 for a metal's p."}, "notes": ["Our DFT code projects the states on free atoms' orbitals, made orthogonal by Löwdin's method, and our own script averages over energy, so counts and shares are approximate.", "A shell's centre is the mean energy of the middle 80% of its filled states, over all its element's atoms, and its marks are the means around their 10% and 90% points. Its count includes its share of the bonds, so a formally empty shell has one too.", "The shares of the highest filled and the lowest empty state are means over any states that are degenerate with them. Those within 0.3 eV can differ, since a flatter band nearby can outweigh that state.", "The rest of the states lies in shells that aren't named, such as most elements' outer s, or in no orbital, as between the atoms. Most metals' empty p shells aren't projected on, so their neighbours' counts and shares take in part of that weight.", "These states are calculated without spin–orbit coupling, which would split Br 4p and Tl 6p.", "The remaining notes are on the crystal's structure and ground state.", "r²SCAN+rVV10 can choose the wrong magnetic order, or give one to a crystal that really has none."], "caution": "The crystal's structure or ground state is in some doubt; see the notes after the results.", "structure": {"cell": {"a": 4.109, "b": 7.363, "c": 7.381}, "sites": [["Tl", "1a", 0, 0, 0], ["Tl", "1b", 0, 0.5, 0.4622], ["Ag", "1c", 0.5, 0, 0.4854], ["Br", "2h", 0.5, 0.2468, 0.73], ["Cl", "2h", 0.5, 0.2352, 0.2486]], "relaxed_in": "r²SCAN+rVV10", "starting_structure": "a calculated one from the Open Quantum Materials Database"}, "values": {"filled_shells": {"Tl 6s": {"electrons_per_atom": 2.0, "centre_eV": -3.47, "lower_mark_eV": -5.2, "upper_mark_eV": -0.7}, "Tl 6p": {"electrons_per_atom": 0.8, "centre_eV": null, "lower_mark_eV": null, "upper_mark_eV": -1.5}, "Ag 4d": {"electrons_per_atom": 9.6, "centre_eV": -3.91, "lower_mark_eV": -5.0, "upper_mark_eV": -2.1}, "Br 4p": {"electrons_per_atom": 5.3, "centre_eV": -2.08, "lower_mark_eV": -4.3, "upper_mark_eV": -0.8}, "Cl 3p": {"electrons_per_atom": 5.4, "centre_eV": -2.55, "lower_mark_eV": -4.7, "upper_mark_eV": -1.1}}, "shares_within_0.3_eV_of_the_valence_band_top_percent": {"Br 4p": 42, "Cl 3p": 28, "Ag 4d": 21, "Tl 6s": 6, "Tl 6p": 1, "the rest": 1}, "shares_within_0.3_eV_of_the_conduction_band_bottom_percent": {"Br 4p": 42, "Ag 4d": 29, "Cl 3p": 27, "Tl 6p": 1, "the rest": 2}, "shares_of_the_highest_filled_state_percent": {"Tl 6s": 39, "Br 4p": 31, "Cl 3p": 25, "Ag 4d": 4}, "shares_of_the_lowest_empty_state_percent": {"Br 4p": 40, "Ag 4d": 30, "Cl 3p": 27, "Tl 6p": 1, "the rest": 2}}, "ground_state": {"method": "r²SCAN+rVV10", "program": "our DFT code", "energy_above_hull_meV_per_atom": 78, "magnetic_order": "antiferromagnetic"}, "notes_on_the_results": {"notes": ["Part of Tl 6p lies far down, among the s bands, which pull its lower mark down to −14.8 eV, and can pull its centre too, which comes out at −4.96 eV, so neither is given as a value.", "Energies are from the valence-band top, and states are counted down to −12 eV, or −17 for Tl 6s, Tl 6p, Br 4p and Cl 3p. A shell may have gaps between its marks, so its centre is a mean and needn't be a level. Weight in a distant band can pull a mark far out, and the centre too.", "The remaining notes are on the crystal's structure and ground state.", "In r²SCAN+rVV10, a gap as narrow as this crystal's is often half the real one, or less."]}, "run_times": {"this_property": ["Our DFT code, r²SCAN+rVV10 single point with density of states (14 atoms, 5×5×5 k-mesh, 9×9×9 k-mesh for the density of states, spin-polarised): 69 s on 16 vCPUs (AMD EPYC)."]}}